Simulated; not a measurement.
{"material": "Ni₃In with Ag on 2 of 18 Ni sites", "family": "alloyed compounds of solder joints and wire bonds", "design": {"compound": "Ni3In", "pad_additive": "Ag", "pad_percent": 10, "solder_additive": "none", "solder_percent": 20}, "formula": "Ni8AgIn3", "started_from": "a structure of the plain compound from a list of calculated crystals, which a learned potential may have relaxed", "space_group_of_that_start": "P6_3/mmc", "method": "r²SCAN, at 0 K, with the cell and atoms relaxed and without spin–orbit coupling", "check_against_measurements": {"summary": "For plain compounds the change of volume passed its check against diffraction, where differences between two missed by 1.6 percentage points (root mean square, 106 crystals), or 2.1 for those of Fe and Co (19). So did an additive's effect on it in alloys without Fe or Co, missing by 0.8 in 10 series. The heat was compared with calorimetry on 52 crystals, and on 11 additions, whose effects it missed by 3.7 kJ for each mole of atoms, against a bar of 2.5, and the energy above rivals is unchecked.", "properties": {"change of volume": {"bar": "missed, with an error in an additive's effect of 1.01 percentage points in alloys with Fe or Co, the only ones that missed, against a bar of 1 and 1.7 for predicting no change", "least_change_taken_as_resolved": "2.2 percentage points"}, "heat of reaction": {"bar": "missed, with an error in a change of 11 kJ for each mole of atoms, against a bar of 8 and 27 for predicting no change", "least_change_taken_as_resolved": "11.1 kJ/mol of atoms"}}}, "warnings": "The compound is in the lowest of the ordered structures that were tried, which isn't always the one that is known, and it may form only when hot or under pressure. Most measured compounds of Cu, Ni, Fe and Co give out more heat than is calculated, so a positive heat needn't mean that one doesn't form. The rivals are the elements and a list of binary compounds, calculated in the same way, with no solid solutions or ternary compounds. Phonons aren't tested.", "volume_change_on_forming_from_the_solid_elements_percent": -11.91, "heat_of_formation_kJ_per_mole_of_atoms": -0.92, "energy_above_its_rivals_kJ_per_mole_of_atoms": 9.81, "rivals_lowest_mixture_by_shares_of_the_atoms": {"Ni": 0.417, "Ag": 0.083, "NiIn": 0.5}, "largest_move_of_an_atom_on_relaxing_angstrom": 0.13, "largest_strain_of_the_cells_shape_percent": 1.6, "passes_the_test_of_stability": true, "test_of_stability": "On relaxing, no atom moves by over 0.6 Å and the cell's shape strains by at most 12%. The crystal also lies at most 5 kJ for each mole of atoms above its rivals, or, if the compound without additives already lies above its own rivals, at most 5 kJ more than that.", "volume_cubic_angstrom_per_atom": 13.231, "density_g_per_cm3": 9.641, "structure_before_relaxing": {"cell_angstrom": [[6.8389, 0.0, 0.0], [0.5332, 6.8181, 0.0], [0.5332, 0.4931, 6.8003]], "symbols": ["In", "In", "Ag", "Ni", "Ni", "Ag", "Ni", "Ni", "In", "In", "Ni", "Ni", "Ni", "Ni", "Ni", "Ni", "In", "In", "Ni", "Ni", "Ni", "Ni", "Ni", "Ni"], "fractional_positions": [[0.41667, 0.75, 0.08333], [0.58333, 0.25, 0.91667], [0.57344, 0.41667, 0.2599], [0.75, 0.59323, 0.90677], [0.92656, 0.2401, 0.08333], [0.42656, 0.58333, 0.7401], [0.25, 0.40677, 0.09323], [0.07344, 0.7599, 0.91667], [0.08333, 0.41667, 0.75], [0.25, 0.91667, 0.58333], [0.2401, 0.08333, 0.92656], [0.41667, 0.2599, 0.57344], [0.59323, 0.90677, 0.75], [0.09323, 0.25, 0.40677], [0.91667, 0.07344, 0.7599], [0.7401, 0.42656, 0.58333], [0.75, 0.08333, 0.41667], [0.91667, 0.58333, 0.25], [0.90677, 0.75, 0.59323], [0.08333, 0.92656, 0.2401], [0.2599, 0.57344, 0.41667], [0.7599, 0.91667, 0.07344], [0.58333, 0.7401, 0.42656], [0.40677, 0.09323, 0.25]]}, "structure_after_relaxing": {"cell_angstrom": [[6.8421, 0.0054, 0.0693], [0.5387, 6.8826, -0.0191], [0.6025, 0.4734, 6.7479]], "symbols": ["In", "In", "Ag", "Ni", "Ni", "Ag", "Ni", "Ni", "In", "In", "Ni", "Ni", "Ni", "Ni", "Ni", "Ni", "In", "In", "Ni", "Ni", "Ni", "Ni", "Ni", "Ni"], "fractional_positions": [[0.40849, 0.76162, 0.09078], [0.59151, 0.23838, 0.90922], [0.5735, 0.4192, 0.25998], [0.75533, 0.60022, 0.91064], [0.9286, 0.23417, 0.08562], [0.4265, 0.5808, 0.74002], [0.24467, 0.39978, 0.08936], [0.0714, 0.76583, 0.91438], [0.07418, 0.41095, 0.75344], [0.24704, 0.92004, 0.57382], [0.23974, 0.08247, 0.92372], [0.40752, 0.24474, 0.58043], [0.59585, 0.90816, 0.75429], [0.09313, 0.25085, 0.40284], [0.92249, 0.06777, 0.76295], [0.75724, 0.42406, 0.58252], [0.75296, 0.07996, 0.42618], [0.92582, 0.58905, 0.24656], [0.90687, 0.74915, 0.59716], [0.07751, 0.93223, 0.23705], [0.24276, 0.57594, 0.41748], [0.76026, 0.91753, 0.07628], [0.59248, 0.75526, 0.41957], [0.40415, 0.09184, 0.24571]]}, "additives_sites": "One ordered arrangement, the lowest that the learned potential PET-MAD found on relaxing candidates. It also gave the starting volume.", "moments_from_a_parallel_start_bohr_magnetons": [-0.01, -0.01, -0.01, 0.21, 0.34, -0.01, 0.21, 0.34, -0.01, -0.01, 0.39, 0.09, 0.21, 0.3, 0.32, 0.08, -0.01, -0.01, 0.3, 0.32, 0.08, 0.39, 0.09, 0.21], "unused_percentage": "Where the design's additive is \"none\", nothing is added, and the percentage beside it has no effect.", "run_times": ["search of arrangements with the learned potential PET-MAD (24 atoms): 30 s on 16 vCPUs (AMD EPYC).", "r²SCAN relaxation of the cell (24 atoms): 1,836 s on 16 vCPUs (AMD EPYC).", "r²SCAN relaxation of the cell (24 atoms): 1,022 s on 60 vCPUs (Intel Xeon)."]}